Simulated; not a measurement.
{"formula": "Ga2SbAs", "space_group": "I-42d", "property": "point defect", "of": {"defect": "As on Sb's site"}, "method": {"name": "r²SCAN+rVV10 supercell at one k-point, searched from several starting structures in PBEsol, corrected for its size, and set against HSE06's band edges", "program": "VASP 6.6.1, with our DFT code for the band edges and the permittivity, and pydefect 0.10.1 for the correction", "known_error": "This sort of defect wasn't checked systematically, but donors' levels deeper than 0.1 eV were 0.4 eV from measured ones on average, and anion vacancies' 0.6 eV; formation energies were 0.5 eV off for Schottky and Frenkel pairs, nearly all in halides, and a like calculation of neutral oxygen vacancies was 0.8 eV off."}, "notes": ["Charges from +2 to −2 were calculated, in a supercell of 48 atoms whose images lie 11.0 Å apart. There, at one mean-value k-point, away from Γ, VASP relaxed 15 defect structures with PBEsol, and then, with r²SCAN+rVV10, the best at each charge that the defect held. A relaxation stops, often at its first step in the second functional, once it is predicted to gain under 4 meV more in the first or 8 meV in the second, and that gain is counted. One that runs out of steps may have up to 50 meV left. The size correction (after Kumagai and Oba) uses a static permittivity of 15.0 to 15.2 by axis.", "An electron that might trap itself beside it wasn't sought. Only the nearest neighbours are listed, so longer bonds may be left out.", "The remaining notes are on the crystal's structure and ground state.", "Without spin–orbit coupling, a narrow gap in r²SCAN+rVV10 of a compound of Sb, Te, Hg or Tl can be too wide as well as too narrow.", "With spin–orbit coupling a gap in r²SCAN+rVV10 is usually too narrow, so it needn't be nearer the real one than the gap without."], "caution": "Some of these results are doubtful; see the notes after them.", "structure": {"cell": {"a": 5.88, "c": 11.717}, "sites": [["Ga", "8d", 0.2749, 0.25, 0.125], ["Sb", "4a", 0, 0, 0], ["As", "4b", 0, 0, 0.5]], "relaxed_in": "r²SCAN+rVV10", "starting_structure": "a calculated one from the Alexandria database"}, "values": {"host_band_gap_eV": 1.07, "stable_charges": [0], "transition_levels": [], "formation_energy_with_fermi_level_at_valence_band_top_eV": {"0": 0.03}, "formation_energy_with_fermi_level_in_mid_gap_eV": 0.03, "growth_for_these_energies": {"favours_the_defect": "most", "chemical_potentials_from_elements_at_0_K_eV": {"As": -0.47, "Sb": 0.0}, "in_equilibrium_with": ["the phases into which the crystal would decompose, in its place", "solid GaAs from the Materials Project"]}}, "ground_state": {"method": "r²SCAN+rVV10", "program": "our DFT code", "energy_above_hull_meV_per_atom": 17, "magnetic_order": "none"}, "notes_on_the_results": {"notes": ["Aligned by the mean electrostatic potential, HSE06's valence-band top lies 0.14 eV below r²SCAN+rVV10's, and its conduction-band bottom 0.25 eV above r²SCAN+rVV10's, whose gap is 0.68 eV with the supercell's settings. These values leave out spin–orbit coupling, which narrows the ground state's gap by 0.15 eV. Unless it is said below, a deep level stays put while those edges move, so its depth changes by that edge's shift.", "The defect is neutral at every Fermi level, with no level in the gap.", "At a charge of 0, it has 4 Ga at 2.49 Å, where Sb had 4 Ga at 2.63 Å.", "These energies put the crystal 17 meV per atom above its competing phases of other formulas, which is within the functional's error, so it is taken as level with them, which narrows the chemical potentials' range or fixes them.", "With the Fermi level at the valence-band top, the formation energy is 3.78 eV at a charge of −2. By these runs that charge is never stable, and in a larger cell the defect may not keep it."]}, "run_times": {"this_property": ["Our DFT code, r²SCAN single point, 2 runs (8 atoms): 12 s (200 k-points) and 13 s (75 k-points) on 4 vCPUs.", "Our DFT code, r²SCAN single point with band energies, 3 runs (8 atoms): from 8 s (5×5×5 k-mesh, bands at 4 k-points) to 15 s (147 k-points, bands at 3 k-points) on 4 vCPUs (Intel Xeon), summing to 37 s.", "Our DFT code, HSE06 single point with band energies (8 atoms, 75 k-points, bands at 2 k-points): 61 s on 16 vCPUs (AMD EPYC).", "Our DFT code, r²SCAN DFPT Γ-point phonons, permittivity and Born charges with their ground state (8 atoms, 200 k-points, further k-points of its own for the field's response): 78 s on 16 vCPUs (AMD EPYC).", "pydefect, finite-size charge corrections, 14 runs: 2 to 3 s each on 4 vCPUs, summing to 36 s.", "Its runs, timed or not, include those on the perfect crystal, and any on an element, but not those behind its hull of competing phases."]}}